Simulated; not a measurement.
{"fragment": "OC(O)CHCO", "formula": "C3HO3", "face": "Pt(111)", "about": "Part of a network of reactions for the thermal atomic layer deposition of Pt on itself. The slab was cut from the crystal at rev-vdW-DF2's lattice (a = 3.954 Å), and is 6.8 Å thick, with its lowest 50% of atoms held. In rev-vdW-DF2's tests of this slab with Cl, CO and an adatom, a finer k-mesh than the energies' moved an energy of adsorption by up to 0.02 eV (1.5%), a wider cell (where the site was the same) by 0.03 eV (1.7%), and more held layers by 0.04 eV (2.7%), where the percentages are of those energies' mean size.", "method": "Plane-wave PAW DFT. rev-vdW-DF2 made the structures and vibrations, from starts that learned potentials proposed, and r²SCAN+rVV10, optB88-vdW and RPBE are single points on those structures. optB88-vdW is close kin to rev-vdW-DF2, so their agreement shows little, and RPBE has no dispersion, so it binds large fragments too weakly. A star marks what is adsorbed. Each fragment is alone in its cell on a clean face, where a film that grows is crowded and rough. Energies are electronic, with no zero-point energy unless they say so. The slab is Pt76, with its lowest 38 atoms held, in a cell of 1.29 nm² by 22.5 Å, with a dipole correction. Its k-mesh is 2×2 shifted for structures and 3×3 shifted for energies, which are extrapolated from a Gaussian smearing of 0.2 eV. Each energy had a search for lower electronic states. rev-vdW-DF2's also tested for a magnet, and the other methods have spin only where it found one. Free molecules and solids were relaxed in rev-vdW-DF2 too, in cells and meshes of their own, and each method has one cutoff for them and the slab. Atoms count as bonded within 1.22 times the sum of their covalent radii plus 0.1 Å, and hollows of different stacking aren't told apart. Wavenumbers are with the slab held still, so by the reduced mass the stretch of a bond to one of its atoms is too low, by up to about half where that atom is much the lighter.", "search": "The learned potential PET-MAD relaxed 112 starts, which were made by docking it at random sites. It then tried 96 changes to the lowest. Another learned potential relaxed 144 more starts. DFT relaxed 4 of the proposed structures.", "known_errors": ["Against 9 binding energies of H, O and small molecules on Ru, Rh and Ir, derived from measurements, the mean absolute error was 0.33 eV (29% of the mean size) in rev-vdW-DF2, 0.49 (43%) in r²SCAN+rVV10, 0.33 (29%) in optB88-vdW and 0.29 (25%) in RPBE. In rev-vdW-DF2, all of them were too strong. RPBE's error is mostly that of NH₃ and two alkanes, which it binds too weakly or not at all. In rev-vdW-DF2, 7 differences between them of over 0.2 eV (0.61 on average) were 25% off, and 100% had the right sign. So rev-vdW-DF2 missed our pass mark (0.2 eV and 25%, with differences under 50% off and 85% right in sign). Trends between faces are barely tested. No measured case had a halogen, a precursor or a large ligand, or was on Mo or a compound.", "A random 75 early fragments were searched again, about three times as hard and from another seed. In rev-vdW-DF2 that found a state over 0.1 eV lower (3% of a mean formation energy) in 6 of them, by at most 0.8 eV. The larger ones among them had had about 50 to 65 starts on PET-MAD, where later ones have 112."], "formation_energy_eV": {"reaction": "3 H2O(g) + 3 CH4(g) → OC(O)CHCO* + 8.5 H2(g)", "rev-vdW-DF2": 5.01, "r²SCAN+rVV10": 5.44, "optB88-vdW": 4.85, "RPBE": 6.52, "range": "1.67 eV, 31% of their mean size (0.59 eV without RPBE)", "signs": "agree"}, "in_rev-vdW-DF2": {"bonded": "C to 1 Pt (×2); O to 1 Pt", "bonds_to_the_slab_Å": {"C2–Pt(s)": [2.02], "C3–Pt(s)": [2.08], "O7–Pt(s)": [2.04]}, "own_bonds_Å": {"O1–C2": 1.19, "C2–C3": 1.52, "C3–H4": 1.1, "C3–C5": 1.53, "C5–O6": 1.22, "C5–O7": 1.32}, "bader_charge_e": -0.45, "bader_charges_e": {"O1": -1.02, "C2": 0.95, "C3": -0.06, "H4": 0.1, "C5": 1.59, "O6": -1.05, "O7": -0.97}, "work_function_eV": {"clean": 5.95, "with_it": 6.6}, "d_band_centre_of_the_bonded_atoms_when_clean_eV": -2.18, "largest_move_of_a_slab_atom_Å": 0.16, "wavenumbers_cm-1": "48 78 111 134 193 273 310 326 457 546 629 673 741 845 869 1008 1122 1163 1653 1748 2990", "poses_and_their_eV_above_it_on_the_structures_mesh": [["C to 1 Pt (×2); O to 1 Pt", 0.0], ["C to 1 Pt (×2); O to 1 Pt (×2)", 0.11]], "structure_Å": "O1 0.00 0.00 2.97; C2 0.22 0.76 2.07; C3 0.39 2.27 2.10; H4 -0.41 2.71 2.72; C5 1.75 2.56 2.73; O6 1.81 3.05 3.84; O7 2.84 2.17 2.08; Pt(s) 0.48 0.18 0.16; Pt(s) 0.18 2.98 0.16; Pt(s) 2.78 1.87 0.07"}, "run_times": ["a search for a fragment's poses with the learned potential PET-MAD (83 atoms): 830 s on 16 vCPUs (AMD EPYC).", "relaxations with a learned potential, and not DFT (83 atoms): 22 s on one shared H100.", "rev-vdW-DF2 relaxation of a slab, 5 runs (76 to 83 atoms): 85 to 352 s each on 16 vCPUs (AMD EPYC, Intel Xeon).", "rev-vdW-DF2 single point on a slab, with a search for lower electronic states, 3 runs (76 to 83 atoms): 46 to 487 s each on 16 vCPUs (AMD EPYC, Intel Xeon).", "r²SCAN+rVV10 single point on a slab, with a search for lower electronic states, 2 runs (76 to 83 atoms): 208 to 372 s each on 16 vCPUs (AMD EPYC, Intel Xeon).", "optB88-vdW single point on a slab, with a search for lower electronic states, 2 runs (76 to 83 atoms): 71 to 233 s each on 16 vCPUs (AMD EPYC, Intel Xeon).", "RPBE single point on a slab, with a search for lower electronic states, 2 runs (76 to 83 atoms): 78 to 115 s each on 16 vCPUs (AMD EPYC, Intel Xeon).", "rev-vdW-DF2 force constants of an adsorbate by finite differences in the DFT code, 2 runs (83 atoms): 381 to 1,743 s each on 16 vCPUs (AMD EPYC, Intel Xeon)."]}